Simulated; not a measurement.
{"formula": "CuGa", "space_group": "P6/mmm", "property": "orbital make-up of the electronic states", "method": {"name": "r²SCAN, with Löwdin's projections of the states", "program": "our DFT code", "known_error": "In our tests on 61 crystals, our DFT code and VASP agreed within 0.05 eV on a centre and 1 point on a share nine times in ten, but another choice of orbitals often changes a share by 10 to 60% of itself, and typically moves a centre by 0.1 eV, or by 0.3 for an early metal's d and 0.7 for a metal's p."}, "notes": ["Our DFT code projects the states on free atoms' orbitals, made orthogonal by Löwdin's method, and our own script averages over energy, so counts and shares are approximate.", "A shell's centre is the mean energy of the middle 80% of its filled states, over all its element's atoms, and its marks are the means around their 10% and 90% points. Its count includes its share of the bonds, so a formally empty shell has one too.", "Energies are from the Fermi level, and states are counted down to −12 eV, or −17 for Ga 4s and Ga 4p. A shell may have gaps between its marks, so its centre is a mean and needn't be a level. Weight in a distant band can pull a mark far out, and the centre too.", "Densities of states are of both spins, and are converged to about 5%, except beside narrow peaks and in dips. Those at the Fermi level are averaged over about 0.1 eV, so beside a steep edge they take in its tail.", "The rest of the states lies in shells that aren't named, such as most elements' outer s, or in no orbital, as between the atoms. Most metals' empty p shells aren't projected on, so their neighbours' counts and shares take in part of that weight."], "structure": {"cell": {"a": 5.004, "c": 4.163}, "sites": [["Cu", "3f", 0.5, 0, 0], ["Ga", "1a", 0, 0, 0], ["Ga", "2d", "1/3", "2/3", 0.5]], "relaxed_in": "r²SCAN", "starting_structure": "a calculated one from the Open Quantum Materials Database"}, "values": {"filled_shells": {"Cu 3d": {"electrons_per_atom": 9.7, "centre_eV": -3.91, "lower_mark_eV": -5.2, "upper_mark_eV": -2.7}, "Ga 4s": {"electrons_per_atom": 1.3, "centre_eV": -6.56, "lower_mark_eV": -9.6, "upper_mark_eV": -2.0}, "Ga 4p": {"electrons_per_atom": 2.3, "centre_eV": -3.73, "lower_mark_eV": -8.3, "upper_mark_eV": -0.7}}, "states_at_the_fermi_level_per_eV_per_atom": 0.31, "mean_states_per_eV_per_atom_in_ranges_from_the_fermi_level": {"−1.5 to 0 eV": 0.32, "−0.3 to 0 eV": 0.33, "0 to 0.3 eV": 0.29, "0 to 1.5 eV": 0.28}, "shares_at_the_fermi_level_percent": {"Ga 4p": 58, "Cu 3d": 19, "Ga 4s": 13, "the rest": 11}, "states_at_the_fermi_level_per_eV_per_atom_of_its_element": {"Cu 3d": 0.12, "Ga 4s": 0.079, "Ga 4p": 0.36}}, "ground_state": {"method": "r²SCAN", "program": "our DFT code", "energy_above_hull_meV_per_atom": 25, "magnetic_order": "none"}, "notes_on_the_results": {"notes": ["Within 1.5 eV of the Fermi level the density of states, per eV and atom and averaged over about 0.1 eV, is highest (0.57) at the lower end of that range. Within 1.5 eV of the Fermi level it is lowest (0.23) at −0.75 eV.", "The remaining notes are on the crystal's structure and ground state.", "The crystal lies 25 meV per atom above another structure of this formula, one from our own calculations in space group C2/m."]}, "run_times": {"this_property": ["Our DFT code, r²SCAN single point with density of states (6 atoms, 576 k-points, 3,600-point k-mesh for the density of states): 22 s on 4 vCPUs (AMD EPYC)."]}}